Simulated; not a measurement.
{"material": "amorphous Ta₆₇Bi₁₇Si₁₆ oxide", "nominal_atomic_percent": {"Bi": 5.23, "O": 69.23, "Si": 4.92, "Ta": 20.62}, "how_its_cells_were_made": "The learned potential PET-MAD-S 1.6 cooled 6 melts of about 101 atoms (starting temperature 3900 to 4500 K) at 85 to 98 K/ps, with its pressure corrected to DFT's, to 45% of their starting temperature, and then to 300 K in a few ps. VASP, in r²SCAN+rVV10 without spin, then relaxed each glass's atoms and volume at 0 K. Springs kept the hot anions from pairing. So fast a quench leaves more disorder than a real glass has, and the composition may really crystallise or unmix.", "cell": "Number 3 of 6. One cell's values scatter about the glass's.", "atoms_in_the_cell": {"Bi": 6, "O": 69, "Si": 5, "Ta": 20}, "structure": {"method": "A learned potential's quench, last relaxed in r²SCAN+rVV10 by our DFT code.", "cubic_cell_side_angstrom": 11.15, "positions_angstrom": {"Bi": [[2.07, 8.95, 2.88], [5.04, 8.09, 1.0], [1.81, 8.47, 9.47], [1.95, 5.66, 1.02], [5.51, 4.5, 5.13], [4.65, 10.42, 5.34]], "O": [[10.84, 9.02, 9.62], [10.23, 4.44, 8.13], [0.63, 2.65, 9.6], [9.02, 7.43, 4.15], [4.3, 3.76, 8.62], [2.23, 1.7, 11.01], [5.81, 3.47, 3.36], [3.8, 0.68, 4.13], [0.73, 6.48, 7.22], [9.15, 5.3, 10.48], [6.51, 3.65, 9.37], [5.1, 1.11, 0.87], [1.34, 2.43, 4.03], [9.31, 7.98, 0.49], [0.58, 3.79, 1.0], [1.11, 8.61, 0.58], [4.4, 1.61, 6.85], [3.5, 2.51, 2.15], [4.17, 1.56, 9.52], [10.52, 9.3, 2.62], [9.73, 5.68, 5.83], [2.85, 4.59, 10.4], [6.84, 5.82, 10.14], [6.22, 7.46, 6.16], [10.83, 2.0, 6.73], [5.07, 10.14, 10.44], [9.6, 2.19, 10.51], [5.09, 4.21, 0.47], [8.9, 5.74, 1.91], [10.19, 11.12, 0.27], [0.86, 1.03, 1.81], [0.59, 8.19, 4.76], [3.14, 8.92, 4.86], [8.88, 3.62, 3.83], [3.32, 7.33, 2.03], [4.28, 6.76, 10.66], [10.58, 10.42, 5.95], [1.03, 9.0, 7.43], [5.94, 10.24, 3.61], [2.44, 10.35, 9.92], [7.58, 0.15, 10.28], [7.56, 1.34, 3.57], [7.97, 6.0, 7.71], [3.27, 3.47, 5.37], [5.19, 6.11, 8.16], [2.37, 6.1, 5.14], [10.02, 1.32, 4.28], [2.09, 0.97, 6.15], [5.6, 8.89, 8.14], [6.55, 6.72, 1.57], [7.22, 2.49, 0.97], [8.44, 2.78, 8.29], [1.26, 10.92, 3.97], [9.37, 8.35, 6.39], [3.54, 7.76, 7.14], [9.61, 2.02, 1.86], [8.45, 10.11, 4.26], [2.17, 2.9, 7.71], [6.41, 0.5, 8.17], [7.06, 8.37, 10.59], [10.23, 0.28, 8.47], [0.08, 5.26, 3.54], [7.5, 5.61, 4.73], [6.4, 3.22, 6.54], [3.07, 10.75, 1.64], [7.87, 10.77, 1.74], [8.4, 9.44, 8.44], [0.64, 4.21, 5.94], [2.63, 4.78, 2.75]], "Si": [[7.38, 10.87, 3.29], [10.93, 5.21, 6.86], [2.99, 2.27, 6.46], [5.14, 7.53, 7.42], [8.99, 2.1, 3.36]], "Ta": [[9.99, 9.06, 4.49], [2.69, 2.89, 9.51], [10.2, 9.66, 7.89], [0.39, 0.86, 5.26], [1.91, 7.67, 6.09], [2.47, 1.18, 2.88], [8.21, 4.63, 9.02], [5.41, 2.83, 1.64], [6.74, 9.8, 9.4], [5.8, 2.22, 8.05], [0.2, 2.14, 0.45], [10.55, 9.34, 0.67], [3.73, 0.21, 10.98], [10.24, 2.23, 8.45], [9.36, 5.43, 3.67], [1.72, 4.4, 4.36], [4.98, 5.14, 9.85], [7.98, 6.63, 0.38], [8.08, 6.88, 6.04], [8.36, 1.08, 0.5]]}}, "density": {"method": "The volume that VASP's r²SCAN+rVV10 gave after the learned potential's quench.", "known_error": "It was 4% from the measured density (root mean square) in 45 oxide glasses and dense films.", "g_per_cm3": 7.33}, "thermal_conductivity": {"method": "Calculated by the harmonic theory of Allen and Feldman, in r²SCAN+rVV10 without spin, by our plane-wave PAW DFT code. That relaxed the cell's atoms again at its volume, to 0.003 eV/Å, and found its force constants by perturbation theory, at 500 eV and Γ. They were interpolated to 4×4×4 wavevectors, with the long-ranged forces of the Born charges. A mode's diffusivity sums its couplings to the others by the heat flux, and we gave that sum's delta function a Gaussian's standard deviation of 1.1 meV, which is four spacings of the lower half of the modes. The modes have Bose–Einstein statistics, and the structure is frozen at every temperature. Anharmonicity, the long free paths of sound waves, any electrons' heat and a film's interfaces are left out.", "known_error": "It usually reads low, and it failed its check on films. For about 55 bulk oxide glasses at room temperature, it gave a median 0.8 of the measured value, and 0.65 to 1.1 for eight in ten. About a quarter of those were measured as diffusivities, which we multiplied by our own heat capacities. For 19 oxide and nitride films the median was 0.8 too, but that range was 0.5 to 1.6, and it predicted the changes between one laboratory's films no better than assuming none. In–Zn and In–Ga–Zn oxides read 0.45 to 0.75, and no oxide of Hf or Zr could be checked. Other temperatures are nearly unchecked, and the cold values can be much lower still, as Si₃N₄'s was at 100 K.", "at_300_k_w_per_m_k": 0.695, "along_x_y_and_z_at_300_k_w_per_m_k": [0.719, 0.657, 0.709], "by_temperature_w_per_m_k": {"100 K": 0.351, "150 K": 0.48, "200 K": 0.573, "250 K": 0.643, "300 K": 0.695, "400 K": 0.764, "500 K": 0.805, "600 K": 0.831}}, "dielectric_response": {"method": "Perturbation theory in r²SCAN+rVV10 by our DFT code, on a shifted 2×2×2 mesh, with the ions' part from the harmonic modes at Γ. One soft mode can dominate that part in a cell.", "known_error": "These weren't themselves checked against measurements. In 356 oxide cells both constants were a median 2% above those of a method in VASP, whose static constant erred by about 25% against measured oxides. That one was 1.6 to 1.8 times too high for five of nine films with much La or Zr, and only 0.4 to 0.6 of the four highest measured constants, those of Nb₂O₅, SrTa₂O₆, LaLuO₃ and a bismuth borate.", "electronic_dielectric_constant": 4.35, "static_dielectric_constant": 24.3, "mean_born_charges_e": {"Bi": 4.15, "O": -2.49, "Si": 3.96, "Ta": 6.34}}, "run_times": ["r²SCAN+rVV10 relaxation, perturbation theory with a field and Allen–Feldman sums in our DFT code (100 atoms): 580 s on 16 vCPUs (AMD EPYC)."]}